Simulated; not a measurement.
{"material": "amorphous SiO₂/largely crystalline HfO₂ with an oxide layer of 75% Dy and 25% La", "family": "dipole layers between amorphous silica and largely crystalline hafnia", "design": {"dopant": "La", "codopant": "Dy", "share": 75}, "added_cations_1e14_per_cm2": {"Dy": 5.44, "La": 1.81}, "method": "Learned potentials made this structure. NEP89 quenched the two films, and PET-MAD relaxed them, and then, with every mass set to 25 u, melted the middle of the stack at 5000 K, held it at 3200 K for 4.5 ps, cooled it to 1400 K in 9 ps and then to 100 K, and relaxed it. r²SCAN in our DFT code at 500 eV (PAW, Γ point, dipole correction) then relaxed it for up to 12 steps, towards 0.12 eV/Å. Atoms tagged 0 stayed where the potentials put them, and those tagged 2 moved as one body. The undoped stacks' and crystalline oxides' values were calculated beforehand in our DFT code, with the same PAW files. A threshold shift is the vacuum step of a blank, which is the same stack with a layer of HfO₂, less this stack's. The learned potential is poor for open 4f shells, so it melted Y in place of Dy, and only the DFT relaxation tells the two apart. There Dy is trivalent, with its 4f electrons held in the core, so their levels are left out of the gap.", "check_against_measurements": "This method missed its check: for six elements, differences between mean shifts were 0.32 V off, where 0.25 was allowed and predicting no change gives 0.44. That supports a large change's direction, and not its size. The other quantities are unchecked. Measured with Dy alone, in other stacks: about −0.25 V from a 1 nm cap, of which an unknown share reached the interface (Van Elshocht et al., Journal of Vacuum Science and Technology B 27, 209, 2009).", "limits": "There is no silicon channel, gate metal or fixed charge, and the layer was put at the interface by hand. The potentials have no explicit long-range electrostatics. PET-MAD's energies favour large dipoles more than r²SCAN's do, so it probably exaggerates differences between layers. The slab's free faces can set its gap. The melt's height is fixed by an assumed volume for each oxide, which the added thickness mostly repeats.", "note": "This is one small glass. Its step scatters from glass to glass by 0.6 to 1.2 V, depending on the layer, so only the mean of many is a prediction. A state's shares are as our DFT code divides it among the atoms, and another division would give other shares.", "caution": "Some of these results are doubtful; see the notes after them.", "zero_of_the_shifts": "The blank only adds HfO₂ to HfO₂, which should shift nothing, yet its vacuum step lies 0.26 ± 0.05 V from that of the stack with no layer, for an unknown cause. So the zero of these shifts is unsure by about that much, and those from the blank were mostly more negative than the measured ones.", "threshold_shift_of_all_cells_V": {"mean": -0.403, "standard_error": 0.076, "cells": 128, "mean_from_the_stack_with_no_layer": -0.138}, "r2SCAN": {"vacuum_step_hafnia_less_silica_eV": 0.258, "slab_gap_eV": 3.76, "highest_filled_state_shares": {"O": 0.95, "Si": 0.0, "Hf": 0.05, "La": 0.0, "Dy": 0.0}, "lowest_empty_state_shares": {"O": 0.65, "Si": 0.16, "Hf": 0.04, "La": 0.1, "Dy": 0.05}, "threshold_shift_V": -1.68, "largest_force_left_eV_per_angstrom": 0.116, "dopants": {"Dy": {"effective_coordination_number": 5.47, "oxygen_bond_angstrom": 2.244, "share_of_its_oxygens_on_Si": 0.32, "share_of_its_oxygens_on_Hf": 0.71}, "La": {"effective_coordination_number": 5.25, "oxygen_bond_angstrom": 2.403, "share_of_its_oxygens_on_Si": 0.7, "share_of_its_oxygens_on_Hf": 0.3}}, "Si_O_Si_bridges": 43, "oxygens_on_one_Si": 10, "O_O_bonds": 0}, "structure_from_the_learned_potentials": {"cell_angstrom": [10.5, 10.5, 29.0], "elements": "O O Si O O O O O O Si Si O Si Si Si O O O Si O O O Si O O O Si Si O O Si O O O Si O Si O O Si O O O O O Si O Si O Si Si O O Si Si Si O O O O O Si O O O O Si Si O O O O Hf Hf O Hf O O Hf O Hf O O Hf Hf O Hf O Hf O O O O O O Hf O O O O O Hf O Hf O O Hf Hf O O Hf O O O O O O O O O Hf O O O O Hf O O Hf Hf Hf O O Hf O Hf Hf O O O O O Hf O O O La O Dy Dy Dy Dy O O O O O O Dy O O Dy La O", "tags": "10000100011111010100010000011110100100011101110110011100100100010010101011121212111122212122221111112211112121212221212212112212111122222222112211111111111111111111", "positions_angstrom": [[6.225, 3.854, 12.35], [2.27, 1.735, 8.228], [4.449, 5.534, 6.03], [8.019, 7.15, 5.038], [8.524, 3.012, 6.262], [10.472, 4.906, 10.404], [5.318, 6.712, 5.29], [0.569, 9.319, 8.478], [6.514, 10.289, 7.528], [1.907, 2.433, 9.661], [3.125, 7.004, 11.658], [5.571, 8.612, 9.334], [2.91, 2.191, 12.582], [1.197, 0.691, 14.794], [6.81, 8.898, 8.346], [3.402, 3.587, 13.086], [5.598, 1.404, 5.665], [8.313, 9.044, 8.987], [6.651, 0.181, 5.93], [6.735, 7.722, 7.236], [9.37, 0.597, 7.681], [5.766, 9.751, 13.058], [8.494, 4.187, 7.375], [1.124, 5.967, 8.153], [9.398, 8.479, 6.729], [2.342, 7.92, 7.007], [1.857, 1.486, 6.64], [9.756, 3.489, 9.991], [5.442, 4.582, 10.006], [2.455, 7.424, 13.054], [7.511, 2.78, 12.082], [7.057, 4.287, 8.075], [6.316, 5.922, 14.483], [2.818, 5.676, 5.936], [5.484, 4.293, 8.42], [2.695, 1.926, 10.982], [4.62, 2.615, 6.163], [8.17, 0.663, 5.493], [8.886, 5.684, 6.959], [4.216, 9.379, 9.813], [8.091, 7.841, 13.744], [6.994, 6.179, 11.86], [1.88, 10.378, 6.408], [3.564, 8.433, 10.969], [0.345, 2.296, 10.165], [1.358, 5.346, 9.628], [4.791, 5.529, 7.626], [5.74, 5.196, 11.468], [4.783, 0.161, 10.613], [1.972, 9.331, 7.642], [1.638, 6.504, 6.687], [8.366, 3.255, 10.771], [2.568, 0.599, 15.67], [7.526, 6.35, 13.417], [9.27, 1.555, 6.358], [6.573, 7.714, 5.616], [2.073, 6.38, 10.612], [0.367, 1.914, 6.081], [4.869, 4.063, 5.43], [8.454, 2.653, 13.33], [4.868, 2.918, 7.764], [9.285, 6.987, 6.076], [3.149, 9.836, 8.634], [8.82, 5.426, 13.852], [9.59, 3.572, 8.403], [6.321, 9.27, 5.143], [5.43, 0.463, 12.064], [9.541, 9.507, 7.985], [4.154, 1.129, 12.934], [3.066, 2.214, 5.843], [2.257, 4.01, 9.455], [0.346, 6.641, 5.685], [4.862, 4.452, 19.74], [10.25, 2.262, 17.462], [8.438, 1.645, 17.997], [3.122, 0.755, 22.425], [5.065, 8.216, 19.375], [8.372, 9.846, 21.946], [3.117, 7.452, 18.774], [6.621, 7.442, 23.96], [2.0, 5.212, 16.278], [1.032, 5.258, 14.582], [3.017, 7.112, 16.748], [6.682, 7.109, 18.849], [10.122, 6.002, 22.436], [3.118, 4.628, 23.91], [8.375, 3.338, 23.533], [1.442, 8.014, 19.644], [4.873, 8.589, 23.53], [1.338, 1.206, 18.181], [1.373, 7.118, 22.144], [4.871, 1.873, 22.139], [4.872, 7.121, 22.142], [3.12, 9.879, 23.893], [6.613, 5.73, 20.348], [8.42, 4.365, 19.826], [1.88, 3.294, 16.731], [1.438, 5.734, 18.229], [9.974, 6.972, 16.284], [4.885, 1.152, 18.281], [10.12, 7.441, 23.959], [3.122, 6.002, 22.436], [10.116, 5.704, 20.32], [1.314, 10.094, 19.583], [3.178, 5.844, 20.282], [9.725, 3.854, 16.311], [6.621, 6.005, 22.433], [4.721, 10.243, 19.754], [10.126, 2.188, 23.953], [8.134, 8.247, 19.322], [8.372, 8.592, 23.531], [4.883, 8.393, 15.275], [8.377, 4.597, 21.953], [1.376, 1.872, 22.134], [1.368, 9.844, 21.946], [6.562, 3.439, 19.188], [6.624, 9.884, 23.902], [3.062, 0.628, 20.387], [4.878, 9.845, 21.947], [10.127, 4.63, 23.91], [1.427, 4.512, 19.805], [3.122, 2.185, 23.96], [10.222, 3.445, 19.201], [10.261, 9.514, 18.395], [4.868, 4.594, 21.954], [4.872, 3.338, 23.534], [3.119, 9.492, 18.481], [6.623, 4.631, 23.904], [4.944, 6.61, 16.141], [6.476, 2.048, 17.221], [3.132, 1.76, 17.356], [6.526, 0.476, 20.291], [8.371, 7.121, 22.142], [10.124, 0.753, 22.426], [6.622, 2.191, 23.956], [1.372, 8.588, 23.531], [6.622, 0.756, 22.428], [3.125, 7.438, 23.962], [10.122, 9.882, 23.901], [8.374, 1.872, 22.14], [4.922, 5.829, 18.168], [0.974, 9.692, 14.236], [1.375, 3.337, 23.532], [1.372, 4.593, 21.951], [6.845, 0.526, 16.035], [4.611, 2.384, 16.134], [3.413, 9.374, 13.985], [10.27, 0.695, 20.398], [8.513, 10.382, 19.55], [10.103, 7.351, 18.529], [10.229, 3.456, 14.26], [5.155, 3.665, 14.524], [8.291, 5.669, 18.361], [6.689, 1.42, 11.792], [3.864, 5.064, 15.492], [10.464, 1.454, 15.479], [4.416, 6.027, 11.881], [6.808, 3.723, 16.148], [8.207, 5.43, 16.172], [1.554, 1.709, 13.455], [6.79, 7.306, 16.789], [6.843, 9.236, 15.003], [0.064, 7.365, 14.179], [3.184, 3.436, 19.201]]}, "structure_after_r2SCAN": {"cell_angstrom": [10.5, 10.5, 29.0], "elements": "O O Si O O O O O O Si Si O Si Si Si O O O Si O O O Si O O O Si Si O O Si O O O Si O Si O O Si O O O O O Si O Si O Si Si O O Si Si Si O O O O O Si O O O O Si Si O O O O Hf Hf O Hf O O Hf O Hf O O Hf Hf O Hf O Hf O O O O O O Hf O O O O O Hf O Hf O O Hf Hf O O Hf O O O O O O O O O Hf O O O O Hf O O Hf Hf Hf O O Hf O Hf Hf O O O O O Hf O O O La O Dy Dy Dy Dy O O O O O O Dy O O Dy La O", "tags": "10000100011111010100010000011110100100011101110110011100100100010010101011121212111122212122221111112211112121212221212212112212111122222222112211111111111111111111", "positions_angstrom": [[6.273, 3.94, 12.279], [2.27, 1.735, 8.228], [4.449, 5.534, 6.03], [8.019, 7.15, 5.038], [8.524, 3.012, 6.262], [10.498, 4.93, 10.394], [5.318, 6.712, 5.29], [0.569, 9.319, 8.478], [6.514, 10.289, 7.528], [1.914, 2.45, 9.642], [3.153, 7.054, 11.638], [5.564, 8.595, 9.311], [2.94, 2.227, 12.476], [1.183, 0.771, 14.632], [6.81, 8.898, 8.346], [3.447, 3.648, 12.87], [5.598, 1.404, 5.665], [8.314, 9.045, 8.982], [6.651, 0.181, 5.93], [6.735, 7.722, 7.236], [9.37, 0.597, 7.681], [5.813, 9.805, 12.978], [8.494, 4.187, 7.375], [1.124, 5.967, 8.153], [9.398, 8.479, 6.729], [2.342, 7.92, 7.007], [1.857, 1.486, 6.64], [9.773, 3.517, 9.988], [5.384, 4.574, 9.985], [2.494, 7.487, 13.026], [7.519, 2.836, 12.035], [7.057, 4.287, 8.075], [6.343, 6.036, 14.25], [2.818, 5.676, 5.936], [5.484, 4.293, 8.42], [2.736, 1.886, 10.892], [4.62, 2.615, 6.163], [8.17, 0.663, 5.493], [8.886, 5.684, 6.959], [4.233, 9.401, 9.796], [8.136, 7.927, 13.499], [7.021, 6.248, 11.638], [1.88, 10.378, 6.408], [3.568, 8.487, 10.952], [0.359, 2.326, 10.164], [1.388, 5.362, 9.632], [4.791, 5.529, 7.626], [5.75, 5.253, 11.397], [4.837, 0.195, 10.532], [1.972, 9.331, 7.642], [1.638, 6.504, 6.687], [8.373, 3.303, 10.726], [2.55, 0.699, 15.504], [7.561, 6.439, 13.193], [9.27, 1.555, 6.358], [6.573, 7.714, 5.616], [2.107, 6.417, 10.585], [0.367, 1.914, 6.081], [4.869, 4.063, 5.43], [8.448, 2.676, 13.282], [4.868, 2.918, 7.764], [9.285, 6.987, 6.076], [3.149, 9.836, 8.634], [8.834, 5.491, 13.608], [9.59, 3.572, 8.403], [6.321, 9.27, 5.143], [5.454, 0.509, 11.998], [9.541, 9.507, 7.985], [4.167, 1.161, 12.853], [3.066, 2.214, 5.843], [2.271, 4.024, 9.435], [0.346, 6.641, 5.685], [4.891, 4.595, 19.496], [10.265, 2.375, 17.266], [8.458, 1.813, 17.825], [3.154, 0.905, 22.148], [5.117, 8.349, 19.067], [8.403, 9.997, 21.67], [3.15, 7.603, 18.483], [6.652, 7.592, 23.683], [1.994, 5.345, 16.012], [1.042, 5.337, 14.305], [3.041, 7.242, 16.455], [6.738, 7.23, 18.579], [10.153, 6.153, 22.16], [3.149, 4.779, 23.633], [8.407, 3.488, 23.256], [1.479, 8.149, 19.358], [4.905, 8.74, 23.254], [1.368, 1.344, 17.946], [1.405, 7.269, 21.867], [4.902, 2.023, 21.863], [4.904, 7.271, 21.865], [3.151, 10.029, 23.616], [6.646, 5.869, 20.075], [8.454, 4.49, 19.571], [1.908, 3.433, 16.463], [1.46, 5.887, 17.954], [10.039, 7.048, 16.021], [4.905, 1.324, 18.098], [10.152, 7.591, 23.682], [3.154, 6.152, 22.16], [10.15, 5.86, 20.043], [1.344, 10.222, 19.321], [3.214, 5.993, 20.0], [9.757, 3.959, 16.097], [6.653, 6.155, 22.157], [4.763, 10.361, 19.508], [10.157, 2.338, 23.676], [8.177, 8.374, 19.032], [8.404, 8.743, 23.254], [4.971, 8.52, 15.185], [8.408, 4.747, 21.677], [1.408, 2.023, 21.858], [1.399, 9.994, 21.669], [6.584, 3.582, 18.945], [6.656, 10.035, 23.626], [3.093, 0.758, 20.105], [4.909, 9.996, 21.67], [10.158, 4.781, 23.634], [1.444, 4.692, 19.542], [3.154, 2.335, 23.683], [10.27, 3.597, 18.96], [10.292, 9.657, 18.106], [4.899, 4.745, 21.677], [4.903, 3.488, 23.258], [3.156, 9.629, 18.197], [6.654, 4.782, 23.628], [4.984, 6.683, 15.923], [6.497, 2.158, 17.044], [3.158, 1.936, 17.194], [6.557, 0.616, 20.022], [8.402, 7.272, 21.865], [10.155, 0.904, 22.15], [6.653, 2.341, 23.679], [1.404, 8.738, 23.254], [6.653, 0.906, 22.151], [3.156, 7.589, 23.686], [10.153, 10.033, 23.625], [8.405, 2.023, 21.863], [4.964, 5.961, 17.901], [0.955, 9.779, 14.063], [1.406, 3.487, 23.256], [1.404, 4.743, 21.674], [6.9, 0.56, 15.968], [4.64, 2.422, 15.906], [3.439, 9.465, 13.983], [10.302, 0.835, 20.115], [8.539, 10.501, 19.305], [10.139, 7.483, 18.245], [10.275, 3.527, 14.078], [5.163, 3.749, 14.366], [8.333, 5.786, 18.099], [6.676, 1.503, 11.703], [3.875, 5.163, 15.264], [10.455, 1.543, 15.304], [4.451, 6.098, 11.84], [6.804, 3.84, 15.951], [8.239, 5.515, 15.927], [1.556, 1.802, 13.309], [6.872, 7.395, 16.519], [6.942, 9.275, 14.9], [0.069, 7.46, 13.918], [3.216, 3.589, 18.901]]}, "notes_on_the_results": {"known_limit": "Where our DFT code holds a lanthanide's 4f shell in the core, it uses pslibrary's PAW files with an added f projector. That projector was set by agreement with VASP, so a repeat in VASP isn't wholly independent. "}, "run_times": ["melt and quench of 2 cells with the learned potential PET-MAD, 64 runs (164 atoms): 2,496 to 7,906 s each on 4 vCPUs (AMD EPYC, Intel Xeon).", "r²SCAN relaxation in our DFT code, 128 runs (164 atoms): 144 to 1,318 s each on 16 vCPUs (AMD EPYC, Intel Xeon).", "HSE06 single point in our DFT code, 4 runs (164 atoms): 440 to 667 s each on 16 vCPUs (AMD EPYC)."]}